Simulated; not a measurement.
{"series": "Quadrupole couplings: oxygen vacancies in amorphous In–Ga–Zn oxides in which Zn is 2/3 of the cations", "what_changes": "how much of the rest is Ga, in place of In, and the rate of cooling where the members' names differ in it", "about": "These values are gathered from the members' own records, and the series may have further members that aren't given here. A pair of members is compared in the methods that have both. The methods disagree on it if two put it in opposite orders, each by more than any stated margin, and it's otherwise too close to tell if one is within that margin. Signs are counted likewise. A percentage is null where the mean size is within the margin. Agreement between methods doesn't show that they're right.", "quantities": [{"quantity": "the mean over a film of the size of ¹¹⁵In's C_Q at a metal with a share of the trapped electrons at charge 0, in MHz", "methods_and_checks": ["Plane-wave PAW DFT in VASP 6.6.1, with the potentials In_d, Ga_d_GW, Zn, O and H, at 450 eV, in a periodic amorphous cell of about 72 metal atoms, made self-consistent at the one k-point (¼, ¼, ¼). Each run begins with a rough one in PBEsol, which in a charged cell gives a BRMIX warning, as it starts from neutral atoms. Every run is a single point at a structure that r²SCAN relaxed in our DFT code, in a cell that a learned potential had quenched. A defect's structure is a minimum from a search about one site. It needn't be the lowest there, nor its charge the stable one. The cell has one defect for about 100 O, and a uniform background cancels any charge. Its O are matched to the perfect film's by the least movement, which also names any vacant site, and a distance from the defect is from the nearest of that site and its H. r²SCAN and LAK are meta-GGAs, and HSE06 is a screened hybrid. A quadrupole coupling, as NMR sees it, is C_Q = eQV_zz/h, where V_zz is the largest principal value in size of the electric field gradient at the nucleus, with the atoms at rest and no spin. η is that tensor's asymmetry, from 0 to 1, and near 1 the sign of C_Q means little. Q is 2.85783 for ²H, −25.58 for ¹⁷O, 772 for ¹¹⁵In, 107 for ⁷¹Ga and 122 for ⁶⁷Zn, in mb (Pyykkö, Mol. Phys. 116, 1328, 2018), the last good to 8%. The cores are frozen, so their polarisation is left out. The atoms described are any H, any hydroxyl's O, the nearest metal to any H on metal and, where electrons are trapped, the nearby metal or pair of metals whose spheres gain most s electrons in r²SCAN. Beside an H, those must also match the metals that hold the electrons in our DFT code. If that leaves no O or no metal, the most changed one is added, which is that within 4 Å whose 1s level the defect moves most, up or down. In, Ga and Zn count as bonded to O within 2.65, 2.35 and 2.5 Å, and to H within 2.45, 2.2 and 2.25, and H to O within 1.3. Against PySCF's r²SCAN with all electrons in 11 small molecules, the gradients at In, Ga and Zn were on average 10 to 12% too small with the usual potentials, and 2 to 4% with semicore ones, which free the next s and p shells. With either they were about 4% too small at O, and 3% too large at H. In four cells of amorphous InGaZnO₄, semicore potentials raised In's by 10%, Ga's by 9% and Zn's by 4%. No value here is corrected for that. In five defects' cells with the usual potentials, a cutoff of 600 eV or four k-points moved an element's in r²SCAN by under 1% on average. No larger cell was tried, and no second code has repeated a film. Against seven measured couplings of Zn, Ga and O in crystalline oxides and hydroxides, r²SCAN's median miss was 20%, which misses our bar of 15%, LAK's 20% and HSE06's 18%. r²SCAN's were 20 to 26% too small at three Ga, 43% at the one Zn, and up to 17% too large at three O. With semicore potentials, which we tried afterwards, its median miss was 18%. We found none at In or H, or in a film. Sites with no such form, which can be most of them, give no value. Two sites that lead to one form count once, and a quantity is over those that have it in all its methods. The methods share their atoms, so they can agree on a difference that is only the sample's scatter."], "members": [{"member": "In:Ga:Zn = 1:0:2, cooled at 10 K/ps", "note": "Over 21 values, with a standard error of about 23. In 8, the form is shallow in r²SCAN, and may ionise in a larger cell. In 5, the form leaves a lasting rearrangement of the film. In 2, the form relaxes to another structure in HSE06. In 1, the form lies over another that a wider search found at its site.", "r²SCAN": 232.0, "LAK": 242.0, "HSE06": 250.0}, {"member": "In:Ga:Zn = 1:1:4, cooled at 10 K/ps", "note": "Over 8 values, with a standard error of about 31. In 3, the form is shallow in r²SCAN, and may ionise in a larger cell.", "r²SCAN": 216.0, "LAK": 223.0, "HSE06": 231.0}], "agreement": {"margin": 44.0, "all methods": {"on_each_member's_sign": {"agree": 2, "disagree": 0}, "on_each_pair's_order": {"agree": 0, "disagree": 0, "too_close_to_tell": 1}}, "LAK against r²SCAN": {"on_each_member's_sign": {"agree": 2, "disagree": 0}, "on_each_pair's_order": {"agree": 0, "disagree": 0, "too_close_to_tell": 1}, "mean_difference": 8.5, "mean_absolute_difference_as_percent_of_the_mean_size": 3.8, "mean_absolute_difference_in_changes_between_members_as_percent_of_their_mean_size": null}, "HSE06 against r²SCAN": {"on_each_member's_sign": {"agree": 2, "disagree": 0}, "on_each_pair's_order": {"agree": 0, "disagree": 0, "too_close_to_tell": 1}, "mean_difference": 16.5, "mean_absolute_difference_as_percent_of_the_mean_size": 7.4, "mean_absolute_difference_in_changes_between_members_as_percent_of_their_mean_size": null}}}, {"quantity": "the mean over a film of the size of ¹¹⁵In's C_Q at the most changed metal within 4 Å at charge +2, in MHz", "methods_and_checks": ["Plane-wave PAW DFT in VASP 6.6.1, with the potentials In_d, Ga_d_GW, Zn, O and H, at 450 eV, in a periodic amorphous cell of about 72 metal atoms, made self-consistent at the one k-point (¼, ¼, ¼). Each run begins with a rough one in PBEsol, which in a charged cell gives a BRMIX warning, as it starts from neutral atoms. Every run is a single point at a structure that r²SCAN relaxed in our DFT code, in a cell that a learned potential had quenched. A defect's structure is a minimum from a search about one site. It needn't be the lowest there, nor its charge the stable one. The cell has one defect for about 100 O, and a uniform background cancels any charge. Its O are matched to the perfect film's by the least movement, which also names any vacant site, and a distance from the defect is from the nearest of that site and its H. r²SCAN and LAK are meta-GGAs, and HSE06 is a screened hybrid. A quadrupole coupling, as NMR sees it, is C_Q = eQV_zz/h, where V_zz is the largest principal value in size of the electric field gradient at the nucleus, with the atoms at rest and no spin. η is that tensor's asymmetry, from 0 to 1, and near 1 the sign of C_Q means little. Q is 2.85783 for ²H, −25.58 for ¹⁷O, 772 for ¹¹⁵In, 107 for ⁷¹Ga and 122 for ⁶⁷Zn, in mb (Pyykkö, Mol. Phys. 116, 1328, 2018), the last good to 8%. The cores are frozen, so their polarisation is left out. The atoms described are any H, any hydroxyl's O, the nearest metal to any H on metal and, where electrons are trapped, the nearby metal or pair of metals whose spheres gain most s electrons in r²SCAN. Beside an H, those must also match the metals that hold the electrons in our DFT code. If that leaves no O or no metal, the most changed one is added, which is that within 4 Å whose 1s level the defect moves most, up or down. In, Ga and Zn count as bonded to O within 2.65, 2.35 and 2.5 Å, and to H within 2.45, 2.2 and 2.25, and H to O within 1.3. Against PySCF's r²SCAN with all electrons in 11 small molecules, the gradients at In, Ga and Zn were on average 10 to 12% too small with the usual potentials, and 2 to 4% with semicore ones, which free the next s and p shells. With either they were about 4% too small at O, and 3% too large at H. In four cells of amorphous InGaZnO₄, semicore potentials raised In's by 10%, Ga's by 9% and Zn's by 4%. No value here is corrected for that. In five defects' cells with the usual potentials, a cutoff of 600 eV or four k-points moved an element's in r²SCAN by under 1% on average. No larger cell was tried, and no second code has repeated a film. Against seven measured couplings of Zn, Ga and O in crystalline oxides and hydroxides, r²SCAN's median miss was 20%, which misses our bar of 15%, LAK's 20% and HSE06's 18%. r²SCAN's were 20 to 26% too small at three Ga, 43% at the one Zn, and up to 17% too large at three O. With semicore potentials, which we tried afterwards, its median miss was 18%. We found none at In or H, or in a film. Sites with no such form, which can be most of them, give no value. Two sites that lead to one form count once, and a quantity is over those that have it in all its methods. The methods share their atoms, so they can agree on a difference that is only the sample's scatter."], "members": [{"member": "In:Ga:Zn = 1:0:2, cooled at 10 K/ps", "note": "Over 9 values, with a standard error of about 23. In 3, the form leaves a lasting rearrangement of the film. In 1, the form relaxes to another structure in HSE06. In 1, the form lies over another that a wider search found at its site.", "r²SCAN": 246.0, "LAK": 244.0, "HSE06": 260.0}, {"member": "In:Ga:Zn = 1:1:4, cooled at 10 K/ps", "note": "Over 6 values, with a standard error of about 26. In 2, the form leaves a lasting rearrangement of the film.", "r²SCAN": 273.0, "LAK": 269.0, "HSE06": 288.0}], "agreement": {"margin": 36.0, "all methods": {"on_each_member's_sign": {"agree": 2, "disagree": 0}, "on_each_pair's_order": {"agree": 0, "disagree": 0, "too_close_to_tell": 1}}, "LAK against r²SCAN": {"on_each_member's_sign": {"agree": 2, "disagree": 0}, "on_each_pair's_order": {"agree": 0, "disagree": 0, "too_close_to_tell": 1}, "mean_difference": -3.0, "mean_absolute_difference_as_percent_of_the_mean_size": 1.2, "mean_absolute_difference_in_changes_between_members_as_percent_of_their_mean_size": null}, "HSE06 against r²SCAN": {"on_each_member's_sign": {"agree": 2, "disagree": 0}, "on_each_pair's_order": {"agree": 0, "disagree": 0, "too_close_to_tell": 1}, "mean_difference": 14.5, "mean_absolute_difference_as_percent_of_the_mean_size": 5.6, "mean_absolute_difference_in_changes_between_members_as_percent_of_their_mean_size": null}}}, {"quantity": "the mean over a film of the size of ¹⁷O's C_Q at the most changed O within 4 Å at charge +2, in MHz", "methods_and_checks": ["Plane-wave PAW DFT in VASP 6.6.1, with the potentials In_d, Ga_d_GW, Zn, O and H, at 450 eV, in a periodic amorphous cell of about 72 metal atoms, made self-consistent at the one k-point (¼, ¼, ¼). Each run begins with a rough one in PBEsol, which in a charged cell gives a BRMIX warning, as it starts from neutral atoms. Every run is a single point at a structure that r²SCAN relaxed in our DFT code, in a cell that a learned potential had quenched. A defect's structure is a minimum from a search about one site. It needn't be the lowest there, nor its charge the stable one. The cell has one defect for about 100 O, and a uniform background cancels any charge. Its O are matched to the perfect film's by the least movement, which also names any vacant site, and a distance from the defect is from the nearest of that site and its H. r²SCAN and LAK are meta-GGAs, and HSE06 is a screened hybrid. A quadrupole coupling, as NMR sees it, is C_Q = eQV_zz/h, where V_zz is the largest principal value in size of the electric field gradient at the nucleus, with the atoms at rest and no spin. η is that tensor's asymmetry, from 0 to 1, and near 1 the sign of C_Q means little. Q is 2.85783 for ²H, −25.58 for ¹⁷O, 772 for ¹¹⁵In, 107 for ⁷¹Ga and 122 for ⁶⁷Zn, in mb (Pyykkö, Mol. Phys. 116, 1328, 2018), the last good to 8%. The cores are frozen, so their polarisation is left out. The atoms described are any H, any hydroxyl's O, the nearest metal to any H on metal and, where electrons are trapped, the nearby metal or pair of metals whose spheres gain most s electrons in r²SCAN. Beside an H, those must also match the metals that hold the electrons in our DFT code. If that leaves no O or no metal, the most changed one is added, which is that within 4 Å whose 1s level the defect moves most, up or down. In, Ga and Zn count as bonded to O within 2.65, 2.35 and 2.5 Å, and to H within 2.45, 2.2 and 2.25, and H to O within 1.3. Against PySCF's r²SCAN with all electrons in 11 small molecules, the gradients at In, Ga and Zn were on average 10 to 12% too small with the usual potentials, and 2 to 4% with semicore ones, which free the next s and p shells. With either they were about 4% too small at O, and 3% too large at H. In four cells of amorphous InGaZnO₄, semicore potentials raised In's by 10%, Ga's by 9% and Zn's by 4%. No value here is corrected for that. In five defects' cells with the usual potentials, a cutoff of 600 eV or four k-points moved an element's in r²SCAN by under 1% on average. No larger cell was tried, and no second code has repeated a film. Against seven measured couplings of Zn, Ga and O in crystalline oxides and hydroxides, r²SCAN's median miss was 20%, which misses our bar of 15%, LAK's 20% and HSE06's 18%. r²SCAN's were 20 to 26% too small at three Ga, 43% at the one Zn, and up to 17% too large at three O. With semicore potentials, which we tried afterwards, its median miss was 18%. We found none at In or H, or in a film. Sites with no such form, which can be most of them, give no value. Two sites that lead to one form count once, and a quantity is over those that have it in all its methods. The methods share their atoms, so they can agree on a difference that is only the sample's scatter."], "members": [{"member": "In:Ga:Zn = 1:0:2, cooled at 10 K/ps", "note": "Over 31 values, with a standard error of about 0.21. In 13, the form leaves a lasting rearrangement of the film. In 1, the form relaxes to another structure in HSE06. In 5, the form lies over another that a wider search found at its site.", "r²SCAN": 3.15, "LAK": 2.99, "HSE06": 3.29}, {"member": "In:Ga:Zn = 1:1:4, cooled at 10 K/ps", "note": "Over 24 values, with a standard error of about 0.29. In 6, the form leaves a lasting rearrangement of the film. In 2, the form lies over another that a wider search found at its site.", "r²SCAN": 3.1, "LAK": 2.94, "HSE06": 3.21}, {"member": "In:Ga:Zn = 0:1:2, cooled at 30 K/ps", "note": "Over 31 values, with a standard error of about 0.24. In 6, the form lies over another that a wider search found at its site. In 18, the form leaves a lasting rearrangement of the film.", "r²SCAN": 3.97, "LAK": 3.75, "HSE06": 4.1}], "agreement": {"margin": 0.41, "all methods": {"on_each_member's_sign": {"agree": 3, "disagree": 0}, "on_each_pair's_order": {"agree": 2, "disagree": 0, "too_close_to_tell": 1}}, "LAK against r²SCAN": {"on_each_member's_sign": {"agree": 3, "disagree": 0}, "on_each_pair's_order": {"agree": 2, "disagree": 0, "too_close_to_tell": 1}, "mean_difference": -0.18, "mean_absolute_difference_as_percent_of_the_mean_size": 5.3, "mean_absolute_difference_in_changes_between_members_as_percent_of_their_mean_size": 6.9}, "HSE06 against r²SCAN": {"on_each_member's_sign": {"agree": 3, "disagree": 0}, "on_each_pair's_order": {"agree": 2, "disagree": 0, "too_close_to_tell": 1}, "mean_difference": 0.127, "mean_absolute_difference_as_percent_of_the_mean_size": 3.7, "mean_absolute_difference_in_changes_between_members_as_percent_of_their_mean_size": 3.4}}}, {"quantity": "the mean over a film of the size of ¹⁷O's C_Q at the most changed O within 4 Å at charge 0, in MHz", "methods_and_checks": ["Plane-wave PAW DFT in VASP 6.6.1, with the potentials In_d, Ga_d_GW, Zn, O and H, at 450 eV, in a periodic amorphous cell of about 72 metal atoms, made self-consistent at the one k-point (¼, ¼, ¼). Each run begins with a rough one in PBEsol, which in a charged cell gives a BRMIX warning, as it starts from neutral atoms. Every run is a single point at a structure that r²SCAN relaxed in our DFT code, in a cell that a learned potential had quenched. A defect's structure is a minimum from a search about one site. It needn't be the lowest there, nor its charge the stable one. The cell has one defect for about 100 O, and a uniform background cancels any charge. Its O are matched to the perfect film's by the least movement, which also names any vacant site, and a distance from the defect is from the nearest of that site and its H. r²SCAN and LAK are meta-GGAs, and HSE06 is a screened hybrid. A quadrupole coupling, as NMR sees it, is C_Q = eQV_zz/h, where V_zz is the largest principal value in size of the electric field gradient at the nucleus, with the atoms at rest and no spin. η is that tensor's asymmetry, from 0 to 1, and near 1 the sign of C_Q means little. Q is 2.85783 for ²H, −25.58 for ¹⁷O, 772 for ¹¹⁵In, 107 for ⁷¹Ga and 122 for ⁶⁷Zn, in mb (Pyykkö, Mol. Phys. 116, 1328, 2018), the last good to 8%. The cores are frozen, so their polarisation is left out. The atoms described are any H, any hydroxyl's O, the nearest metal to any H on metal and, where electrons are trapped, the nearby metal or pair of metals whose spheres gain most s electrons in r²SCAN. Beside an H, those must also match the metals that hold the electrons in our DFT code. If that leaves no O or no metal, the most changed one is added, which is that within 4 Å whose 1s level the defect moves most, up or down. In, Ga and Zn count as bonded to O within 2.65, 2.35 and 2.5 Å, and to H within 2.45, 2.2 and 2.25, and H to O within 1.3. Against PySCF's r²SCAN with all electrons in 11 small molecules, the gradients at In, Ga and Zn were on average 10 to 12% too small with the usual potentials, and 2 to 4% with semicore ones, which free the next s and p shells. With either they were about 4% too small at O, and 3% too large at H. In four cells of amorphous InGaZnO₄, semicore potentials raised In's by 10%, Ga's by 9% and Zn's by 4%. No value here is corrected for that. In five defects' cells with the usual potentials, a cutoff of 600 eV or four k-points moved an element's in r²SCAN by under 1% on average. No larger cell was tried, and no second code has repeated a film. Against seven measured couplings of Zn, Ga and O in crystalline oxides and hydroxides, r²SCAN's median miss was 20%, which misses our bar of 15%, LAK's 20% and HSE06's 18%. r²SCAN's were 20 to 26% too small at three Ga, 43% at the one Zn, and up to 17% too large at three O. With semicore potentials, which we tried afterwards, its median miss was 18%. We found none at In or H, or in a film. Sites with no such form, which can be most of them, give no value. Two sites that lead to one form count once, and a quantity is over those that have it in all its methods. The methods share their atoms, so they can agree on a difference that is only the sample's scatter."], "members": [{"member": "In:Ga:Zn = 1:0:2, cooled at 10 K/ps", "note": "Over 26 values, with a standard error of about 0.24. In 8, the form is shallow in r²SCAN, and may ionise in a larger cell. In 5, the form leaves a lasting rearrangement of the film. In 2, the form relaxes to another structure in HSE06. In 1, the form lies over another that a wider search found at its site.", "r²SCAN": 2.89, "LAK": 2.72, "HSE06": 3.03}, {"member": "In:Ga:Zn = 1:1:4, cooled at 10 K/ps", "note": "Over 25 values, with a standard error of about 0.24. In 2, the form is shallow in r²SCAN, and may ionise in a larger cell. In 1, the form lies over another that a wider search found at its site. In 2, the form leaves a lasting rearrangement of the film.", "r²SCAN": 2.89, "LAK": 2.73, "HSE06": 2.99}, {"member": "In:Ga:Zn = 0:1:2, cooled at 30 K/ps", "note": "Over 28 values, with a standard error of about 0.23. In 7, the form leaves a lasting rearrangement of the film.", "r²SCAN": 3.6, "LAK": 3.37, "HSE06": 3.72}], "agreement": {"margin": 0.35, "all methods": {"on_each_member's_sign": {"agree": 3, "disagree": 0}, "on_each_pair's_order": {"agree": 2, "disagree": 0, "too_close_to_tell": 1}}, "LAK against r²SCAN": {"on_each_member's_sign": {"agree": 3, "disagree": 0}, "on_each_pair's_order": {"agree": 2, "disagree": 0, "too_close_to_tell": 1}, "mean_difference": -0.187, "mean_absolute_difference_as_percent_of_the_mean_size": 6.0, "mean_absolute_difference_in_changes_between_members_as_percent_of_their_mean_size": 9.9}, "HSE06 against r²SCAN": {"on_each_member's_sign": {"agree": 3, "disagree": 0}, "on_each_pair's_order": {"agree": 2, "disagree": 0, "too_close_to_tell": 1}, "mean_difference": 0.12, "mean_absolute_difference_as_percent_of_the_mean_size": 3.8, "mean_absolute_difference_in_changes_between_members_as_percent_of_their_mean_size": 5.6}}}, {"quantity": "the mean over a film of the size of ⁶⁷Zn's C_Q at a metal with a share of the trapped electrons at charge 0, in MHz", "methods_and_checks": ["Plane-wave PAW DFT in VASP 6.6.1, with the potentials In_d, Ga_d_GW, Zn, O and H, at 450 eV, in a periodic amorphous cell of about 72 metal atoms, made self-consistent at the one k-point (¼, ¼, ¼). Each run begins with a rough one in PBEsol, which in a charged cell gives a BRMIX warning, as it starts from neutral atoms. Every run is a single point at a structure that r²SCAN relaxed in our DFT code, in a cell that a learned potential had quenched. A defect's structure is a minimum from a search about one site. It needn't be the lowest there, nor its charge the stable one. The cell has one defect for about 100 O, and a uniform background cancels any charge. Its O are matched to the perfect film's by the least movement, which also names any vacant site, and a distance from the defect is from the nearest of that site and its H. r²SCAN and LAK are meta-GGAs, and HSE06 is a screened hybrid. A quadrupole coupling, as NMR sees it, is C_Q = eQV_zz/h, where V_zz is the largest principal value in size of the electric field gradient at the nucleus, with the atoms at rest and no spin. η is that tensor's asymmetry, from 0 to 1, and near 1 the sign of C_Q means little. Q is 2.85783 for ²H, −25.58 for ¹⁷O, 772 for ¹¹⁵In, 107 for ⁷¹Ga and 122 for ⁶⁷Zn, in mb (Pyykkö, Mol. Phys. 116, 1328, 2018), the last good to 8%. The cores are frozen, so their polarisation is left out. The atoms described are any H, any hydroxyl's O, the nearest metal to any H on metal and, where electrons are trapped, the nearby metal or pair of metals whose spheres gain most s electrons in r²SCAN. Beside an H, those must also match the metals that hold the electrons in our DFT code. If that leaves no O or no metal, the most changed one is added, which is that within 4 Å whose 1s level the defect moves most, up or down. In, Ga and Zn count as bonded to O within 2.65, 2.35 and 2.5 Å, and to H within 2.45, 2.2 and 2.25, and H to O within 1.3. Against PySCF's r²SCAN with all electrons in 11 small molecules, the gradients at In, Ga and Zn were on average 10 to 12% too small with the usual potentials, and 2 to 4% with semicore ones, which free the next s and p shells. With either they were about 4% too small at O, and 3% too large at H. In four cells of amorphous InGaZnO₄, semicore potentials raised In's by 10%, Ga's by 9% and Zn's by 4%. No value here is corrected for that. In five defects' cells with the usual potentials, a cutoff of 600 eV or four k-points moved an element's in r²SCAN by under 1% on average. No larger cell was tried, and no second code has repeated a film. Against seven measured couplings of Zn, Ga and O in crystalline oxides and hydroxides, r²SCAN's median miss was 20%, which misses our bar of 15%, LAK's 20% and HSE06's 18%. r²SCAN's were 20 to 26% too small at three Ga, 43% at the one Zn, and up to 17% too large at three O. With semicore potentials, which we tried afterwards, its median miss was 18%. We found none at In or H, or in a film. Sites with no such form, which can be most of them, give no value. Two sites that lead to one form count once, and a quantity is over those that have it in all its methods. The methods share their atoms, so they can agree on a difference that is only the sample's scatter."], "members": [{"member": "In:Ga:Zn = 1:0:2, cooled at 10 K/ps", "note": "Over 20 values, with a standard error of about 2.5. In 7, the form is shallow in r²SCAN, and may ionise in a larger cell. In 1, the form relaxes to another structure in HSE06. In 3, the form leaves a lasting rearrangement of the film.", "r²SCAN": 20.7, "LAK": 21.1, "HSE06": 21.3}, {"member": "In:Ga:Zn = 1:1:4, cooled at 10 K/ps", "note": "Over 21 values, with a standard error of about 1.9. In 2, the form lies over another that a wider search found at its site.", "r²SCAN": 18.6, "LAK": 19.2, "HSE06": 19.4}, {"member": "In:Ga:Zn = 0:1:2, cooled at 30 K/ps", "note": "Over 24 values, with a standard error of about 2.4. In 6, the form leaves a lasting rearrangement of the film.", "r²SCAN": 24.5, "LAK": 25.2, "HSE06": 25.5}], "agreement": {"margin": 3.6, "all methods": {"on_each_member's_sign": {"agree": 3, "disagree": 0}, "on_each_pair's_order": {"agree": 2, "disagree": 0, "too_close_to_tell": 1}}, "LAK against r²SCAN": {"on_each_member's_sign": {"agree": 3, "disagree": 0}, "on_each_pair's_order": {"agree": 2, "disagree": 0, "too_close_to_tell": 1}, "mean_difference": 0.567, "mean_absolute_difference_as_percent_of_the_mean_size": 2.7, "mean_absolute_difference_in_changes_between_members_as_percent_of_their_mean_size": 5.1}, "HSE06 against r²SCAN": {"on_each_member's_sign": {"agree": 3, "disagree": 0}, "on_each_pair's_order": {"agree": 2, "disagree": 0, "too_close_to_tell": 1}, "mean_difference": 0.8, "mean_absolute_difference_as_percent_of_the_mean_size": 3.8, "mean_absolute_difference_in_changes_between_members_as_percent_of_their_mean_size": 6.8}}}, {"quantity": "the mean over a film of the size of ⁶⁷Zn's C_Q at the most changed metal within 4 Å at charge +2, in MHz", "methods_and_checks": ["Plane-wave PAW DFT in VASP 6.6.1, with the potentials In_d, Ga_d_GW, Zn, O and H, at 450 eV, in a periodic amorphous cell of about 72 metal atoms, made self-consistent at the one k-point (¼, ¼, ¼). Each run begins with a rough one in PBEsol, which in a charged cell gives a BRMIX warning, as it starts from neutral atoms. Every run is a single point at a structure that r²SCAN relaxed in our DFT code, in a cell that a learned potential had quenched. A defect's structure is a minimum from a search about one site. It needn't be the lowest there, nor its charge the stable one. The cell has one defect for about 100 O, and a uniform background cancels any charge. Its O are matched to the perfect film's by the least movement, which also names any vacant site, and a distance from the defect is from the nearest of that site and its H. r²SCAN and LAK are meta-GGAs, and HSE06 is a screened hybrid. A quadrupole coupling, as NMR sees it, is C_Q = eQV_zz/h, where V_zz is the largest principal value in size of the electric field gradient at the nucleus, with the atoms at rest and no spin. η is that tensor's asymmetry, from 0 to 1, and near 1 the sign of C_Q means little. Q is 2.85783 for ²H, −25.58 for ¹⁷O, 772 for ¹¹⁵In, 107 for ⁷¹Ga and 122 for ⁶⁷Zn, in mb (Pyykkö, Mol. Phys. 116, 1328, 2018), the last good to 8%. The cores are frozen, so their polarisation is left out. The atoms described are any H, any hydroxyl's O, the nearest metal to any H on metal and, where electrons are trapped, the nearby metal or pair of metals whose spheres gain most s electrons in r²SCAN. Beside an H, those must also match the metals that hold the electrons in our DFT code. If that leaves no O or no metal, the most changed one is added, which is that within 4 Å whose 1s level the defect moves most, up or down. In, Ga and Zn count as bonded to O within 2.65, 2.35 and 2.5 Å, and to H within 2.45, 2.2 and 2.25, and H to O within 1.3. Against PySCF's r²SCAN with all electrons in 11 small molecules, the gradients at In, Ga and Zn were on average 10 to 12% too small with the usual potentials, and 2 to 4% with semicore ones, which free the next s and p shells. With either they were about 4% too small at O, and 3% too large at H. In four cells of amorphous InGaZnO₄, semicore potentials raised In's by 10%, Ga's by 9% and Zn's by 4%. No value here is corrected for that. In five defects' cells with the usual potentials, a cutoff of 600 eV or four k-points moved an element's in r²SCAN by under 1% on average. No larger cell was tried, and no second code has repeated a film. Against seven measured couplings of Zn, Ga and O in crystalline oxides and hydroxides, r²SCAN's median miss was 20%, which misses our bar of 15%, LAK's 20% and HSE06's 18%. r²SCAN's were 20 to 26% too small at three Ga, 43% at the one Zn, and up to 17% too large at three O. With semicore potentials, which we tried afterwards, its median miss was 18%. We found none at In or H, or in a film. Sites with no such form, which can be most of them, give no value. Two sites that lead to one form count once, and a quantity is over those that have it in all its methods. The methods share their atoms, so they can agree on a difference that is only the sample's scatter."], "members": [{"member": "In:Ga:Zn = 1:0:2, cooled at 10 K/ps", "note": "Over 22 values, with a standard error of about 2.7. In 10, the form leaves a lasting rearrangement of the film. In 4, the form lies over another that a wider search found at its site.", "r²SCAN": 44.8, "LAK": 45.6, "HSE06": 45.6}, {"member": "In:Ga:Zn = 1:1:4, cooled at 10 K/ps", "note": "Over 17 values, with a standard error of about 2.6. In 3, the form leaves a lasting rearrangement of the film. In 2, the form lies over another that a wider search found at its site.", "r²SCAN": 46.2, "LAK": 47.0, "HSE06": 47.0}, {"member": "In:Ga:Zn = 0:1:2, cooled at 30 K/ps", "note": "Over 25 values, with a standard error of about 3.0. In 3, the form lies over another that a wider search found at its site. In 15, the form leaves a lasting rearrangement of the film.", "r²SCAN": 40.2, "LAK": 40.7, "HSE06": 41.1}], "agreement": {"margin": 4.3, "all methods": {"on_each_member's_sign": {"agree": 3, "disagree": 0}, "on_each_pair's_order": {"agree": 2, "disagree": 0, "too_close_to_tell": 1}}, "LAK against r²SCAN": {"on_each_member's_sign": {"agree": 3, "disagree": 0}, "on_each_pair's_order": {"agree": 2, "disagree": 0, "too_close_to_tell": 1}, "mean_difference": 0.7, "mean_absolute_difference_as_percent_of_the_mean_size": 1.6, "mean_absolute_difference_in_changes_between_members_as_percent_of_their_mean_size": null}, "HSE06 against r²SCAN": {"on_each_member's_sign": {"agree": 3, "disagree": 0}, "on_each_pair's_order": {"agree": 2, "disagree": 0, "too_close_to_tell": 1}, "mean_difference": 0.833, "mean_absolute_difference_as_percent_of_the_mean_size": 1.9, "mean_absolute_difference_in_changes_between_members_as_percent_of_their_mean_size": null}}}, {"quantity": "the mean over a film of the size of ⁷¹Ga's C_Q at a metal with a share of the trapped electrons at charge 0, in MHz", "methods_and_checks": ["Plane-wave PAW DFT in VASP 6.6.1, with the potentials In_d, Ga_d_GW, Zn, O and H, at 450 eV, in a periodic amorphous cell of about 72 metal atoms, made self-consistent at the one k-point (¼, ¼, ¼). Each run begins with a rough one in PBEsol, which in a charged cell gives a BRMIX warning, as it starts from neutral atoms. Every run is a single point at a structure that r²SCAN relaxed in our DFT code, in a cell that a learned potential had quenched. A defect's structure is a minimum from a search about one site. It needn't be the lowest there, nor its charge the stable one. The cell has one defect for about 100 O, and a uniform background cancels any charge. Its O are matched to the perfect film's by the least movement, which also names any vacant site, and a distance from the defect is from the nearest of that site and its H. r²SCAN and LAK are meta-GGAs, and HSE06 is a screened hybrid. A quadrupole coupling, as NMR sees it, is C_Q = eQV_zz/h, where V_zz is the largest principal value in size of the electric field gradient at the nucleus, with the atoms at rest and no spin. η is that tensor's asymmetry, from 0 to 1, and near 1 the sign of C_Q means little. Q is 2.85783 for ²H, −25.58 for ¹⁷O, 772 for ¹¹⁵In, 107 for ⁷¹Ga and 122 for ⁶⁷Zn, in mb (Pyykkö, Mol. Phys. 116, 1328, 2018), the last good to 8%. The cores are frozen, so their polarisation is left out. The atoms described are any H, any hydroxyl's O, the nearest metal to any H on metal and, where electrons are trapped, the nearby metal or pair of metals whose spheres gain most s electrons in r²SCAN. Beside an H, those must also match the metals that hold the electrons in our DFT code. If that leaves no O or no metal, the most changed one is added, which is that within 4 Å whose 1s level the defect moves most, up or down. In, Ga and Zn count as bonded to O within 2.65, 2.35 and 2.5 Å, and to H within 2.45, 2.2 and 2.25, and H to O within 1.3. Against PySCF's r²SCAN with all electrons in 11 small molecules, the gradients at In, Ga and Zn were on average 10 to 12% too small with the usual potentials, and 2 to 4% with semicore ones, which free the next s and p shells. With either they were about 4% too small at O, and 3% too large at H. In four cells of amorphous InGaZnO₄, semicore potentials raised In's by 10%, Ga's by 9% and Zn's by 4%. No value here is corrected for that. In five defects' cells with the usual potentials, a cutoff of 600 eV or four k-points moved an element's in r²SCAN by under 1% on average. No larger cell was tried, and no second code has repeated a film. Against seven measured couplings of Zn, Ga and O in crystalline oxides and hydroxides, r²SCAN's median miss was 20%, which misses our bar of 15%, LAK's 20% and HSE06's 18%. r²SCAN's were 20 to 26% too small at three Ga, 43% at the one Zn, and up to 17% too large at three O. With semicore potentials, which we tried afterwards, its median miss was 18%. We found none at In or H, or in a film. Sites with no such form, which can be most of them, give no value. Two sites that lead to one form count once, and a quantity is over those that have it in all its methods. The methods share their atoms, so they can agree on a difference that is only the sample's scatter."], "members": [{"member": "In:Ga:Zn = 1:1:4, cooled at 10 K/ps", "note": "Over 12 values, with a standard error of about 2.1. In 3, the form leaves a lasting rearrangement of the film.", "r²SCAN": 16.6, "LAK": 17.6, "HSE06": 17.4}, {"member": "In:Ga:Zn = 0:1:2, cooled at 30 K/ps", "note": "Over 27 values, with a standard error of about 1.4. In 8, the form leaves a lasting rearrangement of the film.", "r²SCAN": 19.8, "LAK": 20.7, "HSE06": 20.8}], "agreement": {"margin": 3.0, "all methods": {"on_each_member's_sign": {"agree": 2, "disagree": 0}, "on_each_pair's_order": {"agree": 1, "disagree": 0}}, "LAK against r²SCAN": {"on_each_member's_sign": {"agree": 2, "disagree": 0}, "on_each_pair's_order": {"agree": 1, "disagree": 0}, "mean_difference": 0.95, "mean_absolute_difference_as_percent_of_the_mean_size": 5.2, "mean_absolute_difference_in_changes_between_members_as_percent_of_their_mean_size": 3.1}, "HSE06 against r²SCAN": {"on_each_member's_sign": {"agree": 2, "disagree": 0}, "on_each_pair's_order": {"agree": 1, "disagree": 0}, "mean_difference": 0.9, "mean_absolute_difference_as_percent_of_the_mean_size": 4.9, "mean_absolute_difference_in_changes_between_members_as_percent_of_their_mean_size": 6.3}}}]}